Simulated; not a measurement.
{"formula": "RbGeSbBr6", "space_group": "P312", "property": "effective masses", "method": {"name": "r²SCAN+rVV10 without spin–orbit coupling or phonons, as the bare bands' conductivity masses, averaged over each edge's carriers at 300 K", "program": "The DFT code and BoltzTraP2 26.3.1", "known_error": "We have no test on bands as narrow as its holes', whose masses depend strongly on the functional, and whose real carriers often hop as small polarons, while in our tests the electrons' masses of 12 semiconductors were 8% off HSE06's."}, "notes": ["A carrier's mass is the harmonic mean over directions.", "The distance to the next band is the least at one k-point, among the states within 0.1 eV of the edge.", "Spin–orbit coupling on its heavy atoms can change the masses markedly.", "Coordinates of k are in the reciprocal axes of the conventional cell.", "The remaining notes are on the crystal's structure and ground state.", "The gap of a halide in r²SCAN+rVV10 is typically 25 to 35% too narrow, by our tests.", "With spin–orbit coupling a gap in r²SCAN+rVV10 is usually too narrow, so it needn't be nearer the real one than the gap without."], "values": {"electron_mass_mₑ": 0.84, "electron_masses_by_direction_mₑ": {"in the ab plane": 0.68, "along c": 1.5}, "electron_density_of_states_mass_mₑ": 0.79, "effective_density_of_conduction_states_at_300_K_per_cm3": 1.8e+19, "conduction_bottom_at": "A", "distance_to_the_next_conduction_band_eV": 0.33, "hole_mass_mₑ": 8.7, "hole_masses_by_direction_mₑ": {"in the ab plane": 11, "along c": 6.3}, "hole_density_of_states_mass_mₑ": 11, "effective_density_of_valence_states_at_300_K_per_cm3": 9.3e+20, "valence_top_at": "near k = (0.67, −0.33, 0.29)", "distance_to_the_next_valence_band_eV": 0.09}, "structure": {"cell": {"a": 7.227, "c": 7.264}, "sites": [["Rb", "1a", 0, 0, 0], ["Ge", "1d", "1/3", "2/3", 0.5], ["Sb", "1f", "2/3", "1/3", 0.5], ["Br", "6l", 0.001, 0.3766, 0.2718]], "relaxed_in": "r²SCAN+rVV10", "starting_structure": "a calculated one from the Alexandria database"}, "ground_state": {"method": "r²SCAN+rVV10", "program": "dft", "energy_above_hull_meV_per_atom": 50, "magnetic_order": "none"}, "run_times": {"this_property": ["r²SCAN+rVV10 single point with band energies, 2 runs (9 atoms, 4×4×4 k-mesh): 9 s (bands at 1 k-point) and 18 s (bands at 33 k-points) on 4 vCPUs (Intel Xeon).", "r²SCAN+rVV10 single point with band energies, 4 runs (9 atoms, 4×4×4 k-mesh): from 9 s (bands at 56 k-points) to 27 s (bands at 169 k-points) on 16 vCPUs (Intel Xeon), summing to 86 s.", "BoltzTraP2, band interpolation and Boltzmann transport (9 atoms, 5 bands, 226 irreducible k-points): 4 s on 4 vCPUs (AMD EPYC).", "Together these used 25 vCPU-minutes."]}}